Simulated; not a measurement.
{"series": "Dopants on 1.56% of the Sb sites of GaSb (2.7×10²⁰ cm⁻³)", "what_changes": "the dopant", "about": "These values are gathered from the members' own records, and the series may have further members that aren't given here. A pair of members is compared in the methods that have both. The methods disagree on it if two put it in opposite orders, each by more than any stated margin, and it's otherwise too close to tell if one is within that margin. Signs are counted likewise. A percentage is null where the mean size is within the margin. Agreement between methods doesn't show that they're right.", "quantities": [{"quantity": "free electrons for each dopant, with holes negative", "methods_and_checks": ["Plane-wave PAW calculations in VASP 6.6.1 (our patched build) of ordered supercells with the undoped lattice, on r²SCAN's structures (with rVV10 in a layered host), with no spin–orbit coupling. Our own script unfolds their bands onto the host's."], "members": [{"member": "C", "r²SCAN": -1.0, "TASK": -1.0, "LAK": -1.0}, {"member": "O", "note": "It lowers its site's symmetry to the point group 3m. Another site or form lies close, and the other methods might prefer it. In r²SCAN, TASK and LAK a band edge isn't well defined.", "r²SCAN": 0.0, "TASK": 0.0, "LAK": 0.0}, {"member": "Si", "r²SCAN": -1.0, "TASK": -1.0, "LAK": -1.0}, {"member": "S", "note": "In r²SCAN, TASK and LAK a band edge isn't well defined.", "r²SCAN": 1.0, "TASK": 1.0, "LAK": 1.0}, {"member": "Ge", "r²SCAN": -1.0, "TASK": -1.0, "LAK": -1.0}, {"member": "Se", "note": "In LAK a band edge isn't well defined.", "r²SCAN": 1.0, "TASK": 1.0, "LAK": 1.0}, {"member": "Te", "r²SCAN": 1.0, "TASK": 1.0, "LAK": 1.0}], "agreement": {"margin": 0.15, "all methods": {"on_each_member's_sign": {"agree": 6, "disagree": 0, "too_close_to_tell": 1}, "on_each_pair's_order": {"agree": 15, "disagree": 0, "too_close_to_tell": 6}}, "TASK against r²SCAN": {"on_each_member's_sign": {"agree": 6, "disagree": 0, "too_close_to_tell": 1}, "on_each_pair's_order": {"agree": 15, "disagree": 0, "too_close_to_tell": 6}, "mean_difference": 0.0, "mean_absolute_difference_as_percent_of_the_mean_size": 0.0, "mean_absolute_difference_in_changes_between_members_as_percent_of_their_mean_size": 0.0}, "LAK against r²SCAN": {"on_each_member's_sign": {"agree": 6, "disagree": 0, "too_close_to_tell": 1}, "on_each_pair's_order": {"agree": 15, "disagree": 0, "too_close_to_tell": 6}, "mean_difference": 0.0, "mean_absolute_difference_as_percent_of_the_mean_size": 0.0, "mean_absolute_difference_in_changes_between_members_as_percent_of_their_mean_size": 0.0}}}, {"quantity": "the change in the gap between the host's band edges, at the undoped lattice, in eV", "methods_and_checks": ["Plane-wave PAW calculations in VASP 6.6.1 (our patched build) of ordered supercells with the undoped lattice, on r²SCAN's structures (with rVV10 in a layered host), with no spin–orbit coupling. Our own script unfolds their bands onto the host's. None of these functionals has the carriers' dynamical screening, which narrows a real doped crystal's gap, and only the hybrid has part of their exchange. The gap's narrowing by carriers missed our check: for Si in β-Ga₂O₃ and Zn in GaAs, HSE06 gave only about 12% of that inferred from measurements, and the meta-GGAs about 5%. For 11 isovalent dopants in tetrahedral hosts and In₂O₃, HSE06's change of gap, with the lattice free, always had the measured sign, and a median error of 0.02 eV, or 18% (15 to 34% in the meta-GGAs). It missed our check on the differences between one host's dopants. The array's shape matters. For 147 dopants in two shapes of cell, scaled to one concentration, r²SCAN's change of gap differed by a median of 0.012 eV (28% of it), and for one in ten by over 0.04 eV, or more than its own size. The edges are the host's own, at Γ and at Γ, and each is the mean of any states that the dopant splits, at one k-point of the cell. Its own states, a split-off one or another valley may lie further into the gap."], "members": [{"member": "C", "r²SCAN": -0.105, "TASK": -0.119, "LAK": -0.116}, {"member": "O", "note": "It lowers its site's symmetry to the point group 3m. Another site or form lies close, and the other methods might prefer it. In r²SCAN, TASK and LAK a band edge isn't well defined."}, {"member": "Si", "r²SCAN": -0.003, "TASK": -0.008, "LAK": -0.005}, {"member": "S", "note": "In r²SCAN, TASK and LAK a band edge isn't well defined."}, {"member": "Ge", "r²SCAN": -0.019, "TASK": -0.028, "LAK": -0.022}, {"member": "Se", "note": "In LAK a band edge isn't well defined.", "r²SCAN": -0.202, "TASK": -0.209}, {"member": "Te", "r²SCAN": -0.027, "TASK": -0.035, "LAK": -0.046}], "agreement": {"margin": 0.01, "all methods": {"on_each_member's_sign": {"agree": 4, "disagree": 0, "too_close_to_tell": 1}, "on_each_pair's_order": {"agree": 9, "disagree": 0, "too_close_to_tell": 1}}, "TASK against r²SCAN": {"on_each_member's_sign": {"agree": 4, "disagree": 0, "too_close_to_tell": 1}, "on_each_pair's_order": {"agree": 9, "disagree": 0, "too_close_to_tell": 1}, "mean_difference": -0.0086, "mean_absolute_difference_as_percent_of_the_mean_size": 12.1, "mean_absolute_difference_in_changes_between_members_as_percent_of_their_mean_size": 4.1}, "LAK against r²SCAN": {"on_each_member's_sign": {"agree": 3, "disagree": 0, "too_close_to_tell": 1}, "on_each_pair's_order": {"agree": 5, "disagree": 0, "too_close_to_tell": 1}, "mean_difference": -0.00875, "mean_absolute_difference_as_percent_of_the_mean_size": 22.7, "mean_absolute_difference_in_changes_between_members_as_percent_of_their_mean_size": 18.8}}}, {"quantity": "the change in the gap once the lattice is free, in eV", "methods_and_checks": ["Plane-wave PAW calculations in VASP 6.6.1 (our patched build) of ordered supercells with the undoped lattice, on r²SCAN's structures (with rVV10 in a layered host), with no spin–orbit coupling. Our own script unfolds their bands onto the host's. None of these functionals has the carriers' dynamical screening, which narrows a real doped crystal's gap, and only the hybrid has part of their exchange. The gap's narrowing by carriers missed our check: for Si in β-Ga₂O₃ and Zn in GaAs, HSE06 gave only about 12% of that inferred from measurements, and the meta-GGAs about 5%. For 11 isovalent dopants in tetrahedral hosts and In₂O₃, HSE06's change of gap, with the lattice free, always had the measured sign, and a median error of 0.02 eV, or 18% (15 to 34% in the meta-GGAs). It missed our check on the differences between one host's dopants. The array's shape matters. For 147 dopants in two shapes of cell, scaled to one concentration, r²SCAN's change of gap differed by a median of 0.012 eV (28% of it), and for one in ten by over 0.04 eV, or more than its own size. The edges are the host's own, at Γ and at Γ, and each is the mean of any states that the dopant splits, at one k-point of the cell. Its own states, a split-off one or another valley may lie further into the gap. To that is added the undoped host's change of gap, in r²SCAN, under the strain that would free the doped cell."], "members": [{"member": "C", "r²SCAN": -0.011, "TASK": -0.025, "LAK": -0.023}, {"member": "O", "note": "It lowers its site's symmetry to the point group 3m. Another site or form lies close, and the other methods might prefer it. In r²SCAN, TASK and LAK a band edge isn't well defined."}, {"member": "Si", "r²SCAN": 0.032, "TASK": 0.027, "LAK": 0.03}, {"member": "Ge", "r²SCAN": 0.009, "TASK": 0.0, "LAK": 0.006}], "agreement": {"margin": 0.01, "all methods": {"on_each_member's_sign": {"agree": 2, "disagree": 0, "too_close_to_tell": 1}, "on_each_pair's_order": {"agree": 3, "disagree": 0}}, "TASK against r²SCAN": {"on_each_member's_sign": {"agree": 2, "disagree": 0, "too_close_to_tell": 1}, "on_each_pair's_order": {"agree": 3, "disagree": 0}, "mean_difference": -0.00933, "mean_absolute_difference_as_percent_of_the_mean_size": 53.8, "mean_absolute_difference_in_changes_between_members_as_percent_of_their_mean_size": 20.9}, "LAK against r²SCAN": {"on_each_member's_sign": {"agree": 2, "disagree": 0, "too_close_to_tell": 1}, "on_each_pair's_order": {"agree": 3, "disagree": 0}, "mean_difference": -0.00567, "mean_absolute_difference_as_percent_of_the_mean_size": 32.7, "mean_absolute_difference_in_changes_between_members_as_percent_of_their_mean_size": 23.3}}}, {"quantity": "the Fermi level's depth into the valence band, in eV", "methods_and_checks": ["Plane-wave PAW calculations in VASP 6.6.1 (our patched build) of ordered supercells with the undoped lattice, on r²SCAN's structures (with rVV10 in a layered host), with no spin–orbit coupling. Our own script unfolds their bands onto the host's. The rise of the absorption edge, or of the Fermi level over the valence edge, missed our check: for 10 donors in oxides and GaN, HSE06's was always above the measured one, by a median of 0.24 eV, or 82%, and the meta-GGAs' by 0.23 to 0.29 eV. It had the right order in 39 of the 41 pairs of one lab's samples that differ by over 0.05 eV. Between two shapes of cell, for 120 donors and acceptors in r²SCAN, the dopant's effect on the Fermi level differed by a median of 0.006 eV (2% of its depth), and for one in ten by over 0.04 eV (9%). Its effect on the mass differed by under 4% of the mass for nine in ten."], "members": [{"member": "C", "r²SCAN": 0.154, "TASK": 0.166, "LAK": 0.155}, {"member": "Si", "r²SCAN": 0.162, "TASK": 0.174, "LAK": 0.162}, {"member": "Ge", "r²SCAN": 0.162, "TASK": 0.174, "LAK": 0.162}], "agreement": {"margin": 0.03, "all methods": {"on_each_member's_sign": {"agree": 3, "disagree": 0}, "on_each_pair's_order": {"agree": 0, "disagree": 0, "too_close_to_tell": 3}}, "TASK against r²SCAN": {"on_each_member's_sign": {"agree": 3, "disagree": 0}, "on_each_pair's_order": {"agree": 0, "disagree": 0, "too_close_to_tell": 3}, "mean_difference": 0.012, "mean_absolute_difference_as_percent_of_the_mean_size": 7.5, "mean_absolute_difference_in_changes_between_members_as_percent_of_their_mean_size": null}, "LAK against r²SCAN": {"on_each_member's_sign": {"agree": 3, "disagree": 0}, "on_each_pair's_order": {"agree": 0, "disagree": 0, "too_close_to_tell": 3}, "mean_difference": 0.000333, "mean_absolute_difference_as_percent_of_the_mean_size": 0.2, "mean_absolute_difference_in_changes_between_members_as_percent_of_their_mean_size": null}}}, {"quantity": "the holes' optical mass, in free electron masses", "methods_and_checks": ["Plane-wave PAW calculations in VASP 6.6.1 (our patched build) of ordered supercells with the undoped lattice, on r²SCAN's structures (with rVV10 in a layered host), with no spin–orbit coupling. Our own script unfolds their bands onto the host's. The masses missed our check against measured plasma energies: for 10 pairs of host and dopant, HSE06's median error was 32%, and the meta-GGAs' 19 to 34%. In HSE06, Mo in In₂O₃ got no mass, and counts as a miss. P in Ge was within 1%, Sn in In₂O₃ about 10% too light, C in GaAs 45% too heavy, and Nb in SrTiO₃ 65% too light. Two labs' masses for Al in ZnO themselves differ by a factor of 1.8. Between two shapes of cell, for 120 donors and acceptors in r²SCAN, the dopant's effect on the Fermi level differed by a median of 0.006 eV (2% of its depth), and for one in ten by over 0.04 eV (9%). Its effect on the mass differed by under 4% of the mass for nine in ten."], "members": [{"member": "C", "r²SCAN": 0.302, "TASK": 0.292, "LAK": 0.309}, {"member": "Si", "r²SCAN": 0.297, "TASK": 0.287, "LAK": 0.304}, {"member": "Ge", "r²SCAN": 0.297, "TASK": 0.287, "LAK": 0.304}], "agreement": {"margin": 0.02, "all methods": {"on_each_member's_sign": {"agree": 3, "disagree": 0}, "on_each_pair's_order": {"agree": 0, "disagree": 0, "too_close_to_tell": 3}}, "TASK against r²SCAN": {"on_each_member's_sign": {"agree": 3, "disagree": 0}, "on_each_pair's_order": {"agree": 0, "disagree": 0, "too_close_to_tell": 3}, "mean_difference": -0.01, "mean_absolute_difference_as_percent_of_the_mean_size": 3.3, "mean_absolute_difference_in_changes_between_members_as_percent_of_their_mean_size": null}, "LAK against r²SCAN": {"on_each_member's_sign": {"agree": 3, "disagree": 0}, "on_each_pair's_order": {"agree": 0, "disagree": 0, "too_close_to_tell": 3}, "mean_difference": 0.007, "mean_absolute_difference_as_percent_of_the_mean_size": 2.3, "mean_absolute_difference_in_changes_between_members_as_percent_of_their_mean_size": null}}}, {"quantity": "the holes' optical mass over that of the undoped host's rigid bands with as many, less one, in %", "methods_and_checks": ["Plane-wave PAW calculations in VASP 6.6.1 (our patched build) of ordered supercells with the undoped lattice, on r²SCAN's structures (with rVV10 in a layered host), with no spin–orbit coupling. Our own script unfolds their bands onto the host's. Between two shapes of cell, for 120 donors and acceptors in r²SCAN, the dopant's effect on the Fermi level differed by a median of 0.006 eV (2% of its depth), and for one in ten by over 0.04 eV (9%). Its effect on the mass differed by under 4% of the mass for nine in ten."], "members": [{"member": "C", "r²SCAN": 2.0, "TASK": 2.0, "LAK": 2.0}, {"member": "Si", "r²SCAN": 1.0, "TASK": 1.0, "LAK": 1.0}, {"member": "Ge", "r²SCAN": 1.0, "TASK": 0.0, "LAK": 1.0}], "agreement": {"margin": 8.0, "all methods": {"on_each_member's_sign": {"agree": 0, "disagree": 0, "too_close_to_tell": 3}, "on_each_pair's_order": {"agree": 0, "disagree": 0, "too_close_to_tell": 3}}, "TASK against r²SCAN": {"on_each_member's_sign": {"agree": 0, "disagree": 0, "too_close_to_tell": 3}, "on_each_pair's_order": {"agree": 0, "disagree": 0, "too_close_to_tell": 3}, "mean_difference": -0.333, "mean_absolute_difference_as_percent_of_the_mean_size": null, "mean_absolute_difference_in_changes_between_members_as_percent_of_their_mean_size": null}, "LAK against r²SCAN": {"on_each_member's_sign": {"agree": 0, "disagree": 0, "too_close_to_tell": 3}, "on_each_pair's_order": {"agree": 0, "disagree": 0, "too_close_to_tell": 3}, "mean_difference": 0.0, "mean_absolute_difference_as_percent_of_the_mean_size": null, "mean_absolute_difference_in_changes_between_members_as_percent_of_their_mean_size": null}}}, {"quantity": "the rise of the vertical absorption edge with holes, at the undoped lattice, in eV", "methods_and_checks": ["Plane-wave PAW calculations in VASP 6.6.1 (our patched build) of ordered supercells with the undoped lattice, on r²SCAN's structures (with rVV10 in a layered host), with no spin–orbit coupling. Our own script unfolds their bands onto the host's. None of these functionals has the carriers' dynamical screening, which narrows a real doped crystal's gap, and only the hybrid has part of their exchange. The rise of the absorption edge, or of the Fermi level over the valence edge, missed our check: for 10 donors in oxides and GaN, HSE06's was always above the measured one, by a median of 0.24 eV, or 82%, and the meta-GGAs' by 0.23 to 0.29 eV. It had the right order in 39 of the 41 pairs of one lab's samples that differ by over 0.05 eV."], "members": [{"member": "C", "r²SCAN": 0.186, "TASK": 0.181, "LAK": 0.169}, {"member": "Si", "r²SCAN": 0.295, "TASK": 0.3, "LAK": 0.288}, {"member": "Ge", "r²SCAN": 0.279, "TASK": 0.28, "LAK": 0.271}], "agreement": {"margin": 0.03, "all methods": {"on_each_member's_sign": {"agree": 3, "disagree": 0}, "on_each_pair's_order": {"agree": 2, "disagree": 0, "too_close_to_tell": 1}}, "TASK against r²SCAN": {"on_each_member's_sign": {"agree": 3, "disagree": 0}, "on_each_pair's_order": {"agree": 2, "disagree": 0, "too_close_to_tell": 1}, "mean_difference": 0.000333, "mean_absolute_difference_as_percent_of_the_mean_size": 1.4, "mean_absolute_difference_in_changes_between_members_as_percent_of_their_mean_size": 9.2}, "LAK against r²SCAN": {"on_each_member's_sign": {"agree": 3, "disagree": 0}, "on_each_pair's_order": {"agree": 2, "disagree": 0, "too_close_to_tell": 1}, "mean_difference": -0.0107, "mean_absolute_difference_as_percent_of_the_mean_size": 4.2, "mean_absolute_difference_in_changes_between_members_as_percent_of_their_mean_size": 9.2}}}, {"quantity": "the lattice's mean linear strain over the dopants' density, in Å³", "methods_and_checks": ["r²SCAN in VASP 6.6.1 (our patched build): the stress of an ordered supercell, relaxed at the undoped lattice, over the host's stiffness. Against measured lattices, for 17 dopants in Si, Ge, diamond, GaAs, GaSb and two oxides, the median error in the strain over the dopants' density was 0.25 Å³, or 9%, with every sign right, which passed our check. In those oxides, Nb's in SrTiO₃ was 1% too large, and Sn's in In₂O₃ 37% too small. It has no layered host."], "members": [{"member": "C", "r²SCAN": -14.9}, {"member": "O", "note": "It lowers its site's symmetry to the point group 3m. Another site or form lies close, and the other methods might prefer it. In r²SCAN, TASK and LAK a band edge isn't well defined.", "r²SCAN": -8.05}, {"member": "Si", "r²SCAN": -5.54}, {"member": "Ge", "r²SCAN": -4.43}]}, {"quantity": "the scattering potential for holes, in eV Å³", "methods_and_checks": ["Plane-wave PAW calculations in VASP 6.6.1 (our patched build) of ordered supercells with the undoped lattice, on r²SCAN's structures (with rVV10 in a layered host), with no spin–orbit coupling. Our own script unfolds their bands onto the host's. The array folds host states near the valence edge onto each other, and the dopant's self-consistent potential mixes them. The scattering potential is the root-mean-square matrix element between those that first become nearly level, about 0.22 eV from the edge and 0.45 Å⁻¹ apart, times the cell's volume. Where a second band is nearly level at the same wavevector, the mean includes the element with it too, which may be zero by symmetry. In the Born approximation the rate of scattering between them goes as its square. It isn't a mobility, and says nothing of scattering between other states. It's left out where the dopant mixes them strongly with further levels. It hasn't been checked against measurements."], "members": [{"member": "C", "r²SCAN": 19.0, "TASK": 18.0, "LAK": 18.0}, {"member": "Si", "r²SCAN": 25.0, "TASK": 26.0, "LAK": 24.0}, {"member": "Ge", "r²SCAN": 35.0, "TASK": 36.0, "LAK": 36.0}], "agreement": {"margin": 10.0, "all methods": {"on_each_member's_sign": {"agree": 3, "disagree": 0}, "on_each_pair's_order": {"agree": 1, "disagree": 0, "too_close_to_tell": 2}}, "TASK against r²SCAN": {"on_each_member's_sign": {"agree": 3, "disagree": 0}, "on_each_pair's_order": {"agree": 1, "disagree": 0, "too_close_to_tell": 2}, "mean_difference": 0.333, "mean_absolute_difference_as_percent_of_the_mean_size": 3.8, "mean_absolute_difference_in_changes_between_members_as_percent_of_their_mean_size": 12.5}, "LAK against r²SCAN": {"on_each_member's_sign": {"agree": 3, "disagree": 0}, "on_each_pair's_order": {"agree": 1, "disagree": 0, "too_close_to_tell": 2}, "mean_difference": -0.333, "mean_absolute_difference_as_percent_of_the_mean_size": 3.8, "mean_absolute_difference_in_changes_between_members_as_percent_of_their_mean_size": 12.5}}}, {"quantity": "the Fermi level's depth into the conduction band, in eV", "methods_and_checks": ["Plane-wave PAW calculations in VASP 6.6.1 (our patched build) of ordered supercells with the undoped lattice, on r²SCAN's structures (with rVV10 in a layered host), with no spin–orbit coupling. Our own script unfolds their bands onto the host's. The rise of the absorption edge, or of the Fermi level over the valence edge, missed our check: for 10 donors in oxides and GaN, HSE06's was always above the measured one, by a median of 0.24 eV, or 82%, and the meta-GGAs' by 0.23 to 0.29 eV. It had the right order in 39 of the 41 pairs of one lab's samples that differ by over 0.05 eV. Between two shapes of cell, for 120 donors and acceptors in r²SCAN, the dopant's effect on the Fermi level differed by a median of 0.006 eV (2% of its depth), and for one in ten by over 0.04 eV (9%). Its effect on the mass differed by under 4% of the mass for nine in ten."], "members": [{"member": "Se", "note": "In LAK a band edge isn't well defined.", "r²SCAN": 0.614}, {"member": "Te", "r²SCAN": 0.445, "TASK": 0.452, "LAK": 0.384}]}, {"quantity": "the electrons' optical mass, in free electron masses", "methods_and_checks": ["Plane-wave PAW calculations in VASP 6.6.1 (our patched build) of ordered supercells with the undoped lattice, on r²SCAN's structures (with rVV10 in a layered host), with no spin–orbit coupling. Our own script unfolds their bands onto the host's. The masses missed our check against measured plasma energies: for 10 pairs of host and dopant, HSE06's median error was 32%, and the meta-GGAs' 19 to 34%. In HSE06, Mo in In₂O₃ got no mass, and counts as a miss. P in Ge was within 1%, Sn in In₂O₃ about 10% too light, C in GaAs 45% too heavy, and Nb in SrTiO₃ 65% too light. Two labs' masses for Al in ZnO themselves differ by a factor of 1.8. Between two shapes of cell, for 120 donors and acceptors in r²SCAN, the dopant's effect on the Fermi level differed by a median of 0.006 eV (2% of its depth), and for one in ten by over 0.04 eV (9%). Its effect on the mass differed by under 4% of the mass for nine in ten."], "members": [{"member": "Se", "note": "In LAK a band edge isn't well defined.", "r²SCAN": 0.154, "LAK": 0.164}, {"member": "Te", "r²SCAN": 0.155, "TASK": 0.163, "LAK": 0.165}], "agreement": {"margin": 0.01, "all methods": {"on_each_member's_sign": {"agree": 2, "disagree": 0}, "on_each_pair's_order": {"agree": 0, "disagree": 0, "too_close_to_tell": 1}}, "LAK against r²SCAN": {"on_each_member's_sign": {"agree": 2, "disagree": 0}, "on_each_pair's_order": {"agree": 0, "disagree": 0, "too_close_to_tell": 1}, "mean_difference": 0.01, "mean_absolute_difference_as_percent_of_the_mean_size": 6.5, "mean_absolute_difference_in_changes_between_members_as_percent_of_their_mean_size": null}}}, {"quantity": "the electrons' optical mass over that of the undoped host's rigid bands with as many, less one, in %", "methods_and_checks": ["Plane-wave PAW calculations in VASP 6.6.1 (our patched build) of ordered supercells with the undoped lattice, on r²SCAN's structures (with rVV10 in a layered host), with no spin–orbit coupling. Our own script unfolds their bands onto the host's. Between two shapes of cell, for 120 donors and acceptors in r²SCAN, the dopant's effect on the Fermi level differed by a median of 0.006 eV (2% of its depth), and for one in ten by over 0.04 eV (9%). Its effect on the mass differed by under 4% of the mass for nine in ten."], "members": [{"member": "Se", "note": "In LAK a band edge isn't well defined.", "r²SCAN": 2.0, "LAK": 2.0}, {"member": "Te", "r²SCAN": 3.0, "TASK": 3.0, "LAK": 3.0}], "agreement": {"margin": 8.0, "all methods": {"on_each_member's_sign": {"agree": 0, "disagree": 0, "too_close_to_tell": 2}, "on_each_pair's_order": {"agree": 0, "disagree": 0, "too_close_to_tell": 1}}, "LAK against r²SCAN": {"on_each_member's_sign": {"agree": 0, "disagree": 0, "too_close_to_tell": 2}, "on_each_pair's_order": {"agree": 0, "disagree": 0, "too_close_to_tell": 1}, "mean_difference": 0.0, "mean_absolute_difference_as_percent_of_the_mean_size": null, "mean_absolute_difference_in_changes_between_members_as_percent_of_their_mean_size": null}}}, {"quantity": "the rise of the vertical absorption edge with electrons, at the undoped lattice, in eV", "methods_and_checks": ["Plane-wave PAW calculations in VASP 6.6.1 (our patched build) of ordered supercells with the undoped lattice, on r²SCAN's structures (with rVV10 in a layered host), with no spin–orbit coupling. Our own script unfolds their bands onto the host's. None of these functionals has the carriers' dynamical screening, which narrows a real doped crystal's gap, and only the hybrid has part of their exchange. The rise of the absorption edge, or of the Fermi level over the valence edge, missed our check: for 10 donors in oxides and GaN, HSE06's was always above the measured one, by a median of 0.24 eV, or 82%, and the meta-GGAs' by 0.23 to 0.29 eV. It had the right order in 39 of the 41 pairs of one lab's samples that differ by over 0.05 eV."], "members": [{"member": "Se", "note": "In LAK a band edge isn't well defined.", "r²SCAN": 0.426, "LAK": 0.35}, {"member": "Te", "r²SCAN": 0.432, "TASK": 0.439, "LAK": 0.353}], "agreement": {"margin": 0.03, "all methods": {"on_each_member's_sign": {"agree": 2, "disagree": 0}, "on_each_pair's_order": {"agree": 0, "disagree": 0, "too_close_to_tell": 1}}, "LAK against r²SCAN": {"on_each_member's_sign": {"agree": 2, "disagree": 0}, "on_each_pair's_order": {"agree": 0, "disagree": 0, "too_close_to_tell": 1}, "mean_difference": -0.0775, "mean_absolute_difference_as_percent_of_the_mean_size": 18.1, "mean_absolute_difference_in_changes_between_members_as_percent_of_their_mean_size": null}}}]}